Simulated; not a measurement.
{"formula": "Ba2HoTaO6", "space_group": "I4/m", "property": "quasiparticle band gap", "method": {"name": "G₀W₀ from r²SCAN, without phonons or spin–orbit coupling, but for the values that name the coupling", "program": "our DFT code", "known_error": "In our tests on 47 oxides of early transition metals, G₀W₀ from r²SCAN was nearly always too wide: by 0.3 eV on average against ten band gaps, and by 1.2 against 37 edges of absorption. With Ti, V or Cr that is probably partly because our basis is incomplete."}, "notes": ["The 4f electrons of Ho are held in the core, so this is the gap between the other bands, and any 4f level inside it is missed. There is no harder PAW file with that core, so every run has the usual one for Ho.", "Spin–orbit coupling on Ta can narrow the gap by tenths of an eV or more where its p or d states form a band edge, above all a degenerate one.", "Excitons absorb light below this gap: by some tens of meV in a covalent semiconductor, by up to several tenths of an eV in an oxide, and by 1 to 4 eV where molecular ions or separate groups, such as NO₂⁻ or VO₄³⁻, hold them.", "Our DFT code gives the quasiparticle levels, and our own scripts extrapolate them in plane waves and k-points and interpolate them onto a denser mesh of k-points.", "Coordinates of k are in the reciprocal axes of the conventional cell.", "The remaining notes are on the crystal's structure and ground state.", "Ho is calculated as trivalent, with its 4f electrons held in the core, so their moment and levels are left out. Its PAW file is pslibrary's, regenerated with an added f projector that was set by agreement with VASP.", "The ground state's values with spin–orbit coupling are our DFT code's without it, plus the changes that VASP finds in r²SCAN, since our DFT code can't add it with our PAW files that hold 4f electrons in the core."], "caution": "Some of these results are doubtful; see the notes after them.", "values": {"band_gap_eV": 5.61, "gap_type": "indirect, but nearly direct", "valence_top_at": "zone-boundary point k = (0, 0, 1)", "conduction_bottom_at": "Γ", "least_direct_gap_eV": 5.65, "least_direct_gap_at": "Γ", "numerical_error_eV": 0.09, "quasiparticle_weight_at_valence_top": 0.76, "quasiparticle_weight_at_conduction_bottom": 0.83, "gap_between_the_same_states_in_r²SCAN_eV": 4.09, "gap_between_the_same_states_with_bare_exchange_eV": 13.9, "band_gap_with_spin_orbit_eV": 5.5, "least_direct_gap_with_spin_orbit_eV": 5.54}, "structure": {"cell": {"a": 5.954, "c": 8.454}, "sites": [["Ba", "4d", 0, 0.5, 0.25], ["Ho", "2a", 0, 0, 0], ["Ta", "2b", 0, 0, 0.5], ["O", "4e", 0, 0, 0.2638], ["O", "8h", 0.2423, 0.2856, 0]], "relaxed_in": "r²SCAN", "starting_structure": "a calculated one from the Materials Project"}, "ground_state": {"method": "r²SCAN", "program": "our DFT code", "energy_above_hull_meV_per_atom": 0, "band_gap_eV": 4.08, "band_gap_with_spin_orbit_eV": 3.97, "magnetic_order_without_4f_moments": "none"}, "notes_on_the_results": {"notes": ["Other k-points, in another valley or along a flat band, lie so near an edge in energy that whether the gap is direct is too close to tell. Taken at face value, the valence band is about as high at the zone-boundary point k = (0.5, 0.5, 0) as at the zone-boundary point k = (0, 0, 1), and the conduction band is 0.04 eV higher at a point near k = (0.19, 0.19, 0) than at Γ.", "In r²SCAN the valence-band top is at Γ, where G₀W₀'s band is too near its own top to tell which is higher.", "On 27 k-points, with the screening and the empty bands cut off at 100 eV, G₀W₀'s gap is an unconverged 5.22 eV. Extrapolating the mesh, from 16 and 27 points, changes that by −0.02 eV. Extrapolating the basis, by runs with harder PAW files and cutoffs of up to 260 eV on a coarser mesh, and by a remainder that is fitted to higher cutoffs in small cells, changes it by +0.41 eV. The numerical error is about ±0.09 eV, mostly from the basis.", "The gap with spin–orbit coupling is G₀W₀'s, less the 0.11 eV that the coupling takes from the gap in VASP's r²SCAN on this structure. That is only an estimate, and may be too wide, since VASP's band edges weren't searched for. The least direct gap with it is estimated in the same way. The coupling can't be added in our DFT code, since our PAW files with 4f electrons in the core are only scalar-relativistic.", "The remaining notes are on the crystal's structure and ground state.", "The ground state's band edges weren't searched for again with spin–orbit coupling, so its gap with that may be too wide."]}, "run_times": {"this_property": ["Our DFT code, G₀W₀@r²SCAN quasiparticle energies with their ground state, 6 runs (10 atoms): from 19 s (16 k-points, 380 bands, 100 eV screening cutoff) to 70 s (4 k-points, 1,474 bands, 260 eV screening cutoff) on 4 vCPUs (Intel Xeon), summing to 3.5 min.", "Our DFT code, r²SCAN single point with band energies (10 atoms, 4×4×4 k-mesh, bands at 7 k-points): 12 s on 4 vCPUs (Intel Xeon).", "Together these used 15 vCPU-minutes."]}}